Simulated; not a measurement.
{"formula": "ZnVP2O7", "space_group": "P-1", "property": "electric field gradients and quadrupole couplings", "method": {"name": "r²SCAN+U (U = 1 eV on V)", "program": "dft", "known_error": "In our tests on 74 crystals, none a known magnet or with a U, 83 quadrupole couplings lay typically 10% from the measured ones, but small ones can be far off, and in four salts with nearly degenerate d orbitals Fe's Mössbauer splittings were mostly 1.6 to 3 times too large."}, "notes": ["The gradients are for atoms at rest. Vzz is the tensor's principal value of largest size. A coupling is the size of eQVzz/h, for the isotope's tabulated quadrupole moment Q (Stone, IAEA, INDC(NDS)-0833, 2021). A site's number counts its element's sites in the structure's order.", "The gradients are those of the magnetic state, whose order, uneven filling of the orbitals or slight distortion can give a site a gradient or an asymmetry that the structure's symmetry forbids. Where it makes a site's atoms differ, the largest is given. An NQR line leaves out the hyperfine field of that order, which would split it.", "The remaining notes are on the crystal's structure and ground state.", "In our tests on oxides, the gap in r²SCAN with a U missed measured ones by 0.5 eV on average, and was about as often too wide as too narrow.", "r²SCAN+U can choose the wrong magnetic order, or give one to a crystal that really has none."], "caution": "Some of these results are doubtful; see the notes after them.", "structure": {"cell": {"a": 6.417, "b": 6.512, "c": 6.605, "alpha": 80.8, "beta": 64.6, "gamma": 80.1}, "sites": [["Zn", "2i", 0.1953, 0.161, 0.3675], ["V", "2i", 0.3906, 0.331, 0.7297], ["P", "2i", 0.1404, 0.6183, 0.1922], ["P", "2i", 0.2743, 0.8415, 0.7401], ["O", "2i", 0.108, 0.3642, 0.6255], ["O", "2i", 0.1017, 0.758, 0.9832], ["O", "2i", 0.1077, 0.9416, 0.6325], ["O", "2i", 0.2269, 0.3934, 0.1209], ["O", "2i", 0.3039, 0.7219, 0.2366], ["O", "2i", 0.4285, 0.9899, 0.7511], ["O", "2i", 0.4289, 0.6513, 0.6285]], "relaxed_in": "r²SCAN+U (U = 1 eV on V)", "starting_structure": "a calculated one from the Materials Project"}, "values": {"sites": {"Zn": {"Vzz_1e21_V_per_m2": -7.83, "asymmetry": 0.15, "isotope": "67Zn", "quadrupole_coupling_size_MHz": 23.1, "highest_NQR_line_MHz": 6.9}, "V": {"Vzz_1e21_V_per_m2": 4.23, "asymmetry": 0.74, "Vzz_axis": "at 85° to its shortest bond (to O)", "isotope": "51V", "quadrupole_coupling_size_MHz": 5.32, "highest_NQR_line_MHz": 1.07}, "P1": {"Vzz_1e21_V_per_m2": 6.34, "asymmetry": 0.45}, "P2": {"Vzz_1e21_V_per_m2": 4.46, "asymmetry": 0.14}, "O1": {"Vzz_1e21_V_per_m2": 8.65, "asymmetry": 0.7, "isotope": "17O", "quadrupole_coupling_size_MHz": 5.35, "highest_NQR_line_MHz": 1.49}, "O2": {"Vzz_1e21_V_per_m2": 13.0, "asymmetry": 0.43, "isotope": "17O", "quadrupole_coupling_size_MHz": 8.05, "highest_NQR_line_MHz": 2.33}, "O3": {"Vzz_1e21_V_per_m2": 9.08, "asymmetry": 0.85, "isotope": "17O", "quadrupole_coupling_size_MHz": 5.62, "highest_NQR_line_MHz": 1.52}, "O4": {"Vzz_1e21_V_per_m2": 9.24, "asymmetry": 0.97, "isotope": "17O", "quadrupole_coupling_size_MHz": 5.72, "highest_NQR_line_MHz": 1.52}, "O5": {"Vzz_1e21_V_per_m2": 8.8, "asymmetry": 0.11, "isotope": "17O", "quadrupole_coupling_size_MHz": 5.45, "highest_NQR_line_MHz": 1.63}, "O6": {"Vzz_1e21_V_per_m2": 8.38, "asymmetry": 0.53, "isotope": "17O", "quadrupole_coupling_size_MHz": 5.19, "highest_NQR_line_MHz": 1.48}, "O7": {"Vzz_1e21_V_per_m2": 7.9, "asymmetry": 0.69, "isotope": "17O", "quadrupole_coupling_size_MHz": 4.89, "highest_NQR_line_MHz": 1.36}}}, "ground_state": {"method": "r²SCAN+U", "program": "dft", "energy_above_hull_meV_per_atom": 48, "magnetic_order": "ferromagnetic", "kind_of_order_is_decided_in_this_method": false}, "notes_on_the_results": {"notes": ["By Löwdin's projections, V's d orbitals hold 3.51 electrons, and dxy + dx²−y² − (dxz + dyz)/2 − dz² is +0.04, with z along the axis of Vzz. These counts move charge from anions to cations, so they compare only between sites with like neighbours, and to about 0.03 electron. A positive imbalance makes Vzz more positive, but uneven p orbitals, which aren't counted, often outweigh it.", "Where the asymmetry is near 1, Vzz's sign and axis say little.", "The remaining notes are on the crystal's structure and ground state.", "Another structure of this formula, one from the Materials Project in space group P2_1/c, lies 34 meV per atom below the crystal.", "The magnetic order is undecided, since the lowest states are too close to rank with confidence.", "The gap depends on the order: in r²SCAN+U and on the same k-points, another state, with opposed spins and no net moment, has a gap that is 0.06 eV wider."]}, "run_times": {"this_property": ["r²SCAN+U single point with electric field gradients (22 atoms, 192 k-points, spin-polarised): 49 s on 16 vCPUs (AMD EPYC).", "r²SCAN+U single point (22 atoms, 192 k-points, spin-polarised): 59 s on 16 vCPUs (AMD EPYC).", "Together these used 29 vCPU-minutes."]}}